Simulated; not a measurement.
{"formula": "Ac2P3N7", "space_group": "C2/c", "property": "electric field gradients and quadrupole couplings", "method": {"name": "r²SCAN", "program": "dft", "known_error": "In our tests on 74 crystals, 83 quadrupole couplings of various elements lay typically 10% from the measured ones, and within 25% four times in five, though small ones can be far off."}, "notes": ["The gradients are for atoms at rest. Vzz is the tensor's principal value of largest size. A coupling is the size of eQVzz/h, for the isotope's tabulated quadrupole moment Q (Stone, IAEA, INDC(NDS)-0833, 2021). A site's number counts its element's sites in the structure's order.", "We haven't compared a gradient at Ac with measurement, so the known error doesn't cover it.", "The values leave out spin–orbit coupling.", "The remaining notes are on the crystal's structure and ground state.", "The gap in r²SCAN is typically 20 to 30% too narrow, by our tests."], "caution": "Some of these results are doubtful; see the notes after them.", "structure": {"cell": {"a": 7.937, "b": 10.694, "c": 7.9, "beta": 110.74}, "sites": [["Ac", "8f", 0.2294, 0.0442, 0.478], ["P", "4e", 0, 0.745, 0.25], ["P", "8f", 0.1156, 0.271, 0.1335], ["N", "4e", 0, 0.3397, 0.25], ["N", "8f", 0.0308, 0.3427, 0.9306], ["N", "8f", 0.1085, 0.124, 0.1329], ["N", "8f", 0.1776, 0.1656, 0.7716]], "relaxed_in": "r²SCAN", "starting_structure": "a guess, made by putting other elements into another crystal's structure, and relaxing or resizing it with learned potentials"}, "values": {"sites": {"Ac": {"Vzz_1e21_V_per_m2": 23.5, "asymmetry": 0.15}, "P1": {"Vzz_1e21_V_per_m2": 2.41, "asymmetry": 0.31}, "P2": {"Vzz_1e21_V_per_m2": -4.18, "asymmetry": 0.02}, "N1": {"Vzz_1e21_V_per_m2": 5.04, "asymmetry": 0.37, "Vzz_axis": "at 26° to its shortest bond (to P)", "isotope": "14N", "quadrupole_coupling_size_MHz": 2.49, "highest_NQR_line_MHz": 2.1}, "N2": {"Vzz_1e21_V_per_m2": 5.55, "asymmetry": 0.88, "Vzz_axis": "at 32° to its shortest bond (to P)", "isotope": "14N", "quadrupole_coupling_size_MHz": 2.74, "highest_NQR_line_MHz": 2.66}, "N3": {"Vzz_1e21_V_per_m2": 3.41, "asymmetry": 0.41, "Vzz_axis": "along b (towards a neighbouring P)", "isotope": "14N", "quadrupole_coupling_size_MHz": 1.68, "highest_NQR_line_MHz": 1.43}, "N4": {"Vzz_1e21_V_per_m2": 5.61, "asymmetry": 0.8, "Vzz_axis": "at 30° to its shortest bond (to P)", "isotope": "14N", "quadrupole_coupling_size_MHz": 2.77, "highest_NQR_line_MHz": 2.63}}}, "ground_state": {"method": "r²SCAN", "program": "dft", "energy_above_hull_meV_per_atom": 0, "magnetic_order": "none"}, "notes_on_the_results": {"notes": ["By Löwdin's projections, N1's p orbital along the axis of Vzz holds 1.31 electrons, and the two across it 1.56 each on average; N2's p orbital along the axis of Vzz holds 1.29 electrons, and the two across it 1.57 each on average; N4's p orbital along the axis of Vzz holds 1.29 electrons, and the two across it 1.56 each on average. These counts move charge from anions to cations, so they compare only between sites with like neighbours, and to about 0.03 electron. In our tests such counts followed large changes of a gradient, but not always those of about 10%.", "Where the asymmetry is near 1, Vzz's sign and axis say little."]}, "run_times": {"this_property": ["r²SCAN single point with electric field gradients (24 atoms, 144 k-points): 18 s on 16 vCPUs (Intel Xeon).", "r²SCAN single point (24 atoms, 144 k-points): 23 s on 16 vCPUs (Intel Xeon).", "Together these used 11 vCPU-minutes."]}}